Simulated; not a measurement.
{"formula": "Tl2Hg3Te4", "space_group": "C2/c", "property": "the gap's shift by zero-point motion and by warming, and its slope", "method": {"name": "the gap with temperature, starting from the crystal as relaxed in r²SCAN+rVV10", "program": "VASP 6.6.1; our DFT code; the learned potential PET-OMAD; the learned potential PET-MAD", "settings": {"functional": "r2SCAN"}, "run_in": "r²SCAN", "in_general": "Second-order perturbation theory (Allen, Heine and Cardona, non-adiabatic) shifts the ground state's band edges by PBEsol's or r²SCAN's harmonic phonons, corrected for long polar waves. Thermal expansion comes from a learned potential, which relaxes the crystal itself, and its effect from the ground state's method. Anharmonicity, spin–orbit coupling and excitons are omitted. PBE's zero-point shifts mostly lie within 25% of measured ones (Miglio and others, 2020), and slopes are usually too gentle. A run that names no functional takes r²SCAN where the tool allows that for the crystal, and otherwise PBEsol. In our tests on 15 crystals, r²SCAN's zero-point shifts were 40% over measured ones at the median. PBEsol's shifts are ABINIT's or Quantum ESPRESSO 7.5's, with our own pseudopotentials. r²SCAN's are VASP's, from displaced supercells. Our scripts join the sums and work out α, the expansion, supercells' force constants and, outside ABINIT, the longest waves."}, "structure": {"cell": {"a": 12.718, "b": 7.432, "c": 13.809, "beta": 117.38}, "sites": [["Tl", "8f", 0.1561, 0.0887, 0.0424], ["Hg", "4e", 0, 0.1399, 0.25], ["Hg", "8f", 0.0571, 0.3749, 0.6521], ["Te", "8f", 0.1064, 0.3658, 0.4368], ["Te", "8f", 0.1872, 0.0964, 0.7698]], "relaxed_in": "r²SCAN+rVV10", "starting_structure": "a measured one from the Crystallography Open Database"}, "values": {"zero-point_shift_of_the_gap_with_r²SCAN's_phonons_in_meV": null, "shift_of_the_gap_at_300_K_from_the_static_crystal's_with_r²SCAN's_phonons_in_meV": null, "change_of_the_gap_with_temperature_near_300_K_with_r²SCAN's_phonons_in_meV/K": null, "change_of_the_gap_with_temperature_near_300_K_at_a_fixed_lattice_with_r²SCAN's_phonons_in_meV/K": -0.558, "zero-point_shift_of_the_gap_at_a_fixed_lattice_with_r²SCAN's_phonons_in_meV": -44, "shift_of_the_gap_at_300_K_at_a_fixed_lattice_with_r²SCAN's_phonons_in_meV": -192, "band_gap_at_300_K_with_r²SCAN's_phonons_in_eV": null, "Fröhlich_coupling_α_of_the_more_strongly_coupled_carrier_with_r²SCAN's_phonons": 1.0}, "notes_on_the_results": {"notes": ["The gap with temperature, by the non-adiabatic theory of Allen, Heine and Cardona in VASP, with r²SCAN's electrons and harmonic phonons in the ground state's own cell. Relaxed again in this calculation, the atoms move by up to 0.01 Å. Between the ground state's band edges this calculation has a gap of 0.93 eV.", "At a fixed lattice, zero-point motion moves the valence edge (at Γ) by +18 meV and the conduction edge (at Γ) by −26, and so the gap by −44. At 300 K these are +53, −139 and −192 meV.", "For comparison, the long-range field of polar phonons alone would bind a hole by 10 meV (α = 1, with ⟨√m⟩² = 0.43 electron masses), and an electron by 5 meV (α = 0.56, with ⟨√m⟩² = 0.12 electron masses). That is Fröhlich's αħω, with ε∞ = 13.1, ε₀ = 28.5 and a mean polar phonon of 9 meV. The Born charges and ε∞ are by perturbation theory in our DFT code, with r²SCAN.", "The phonons' mean energy is 9 meV. The atoms' root mean square displacements along one axis at 0 and 300 K are, in pm: Te 4.5 and 15.5; Hg 5.0 and 21.2; Tl 5.1 and 21.1.", "The thermal expansion is by the quasi-harmonic approximation to first order, in the learned potential PET-OMAD, on a structure that the potential relaxed and DFT didn't. Put on the ground state's own cell, it changes the volume by +0.36% at 0 K and +2.98% at 300 K, by which temperature it has changed a by +1.82%, b by −1.13% and c by +2.65%. In r²SCAN+rVV10 that moves the gap by −2 and +64 meV, with a slope of +0.213 meV/K near 300 K. A second learned potential, PET-MAD, gives its own expansion, likewise of a structure that it relaxed, by which the gap in r²SCAN+rVV10 moves by −4 and −12 meV, with a slope of −0.053 meV/K. The two potentials differ too much for either to be trusted.", "At a fixed lattice, the gap changes by −0.558 meV/K near 300 K. With the expansion's −2 and +64 meV, its shifts at 0 and 300 K would be −46 and −128 meV, with a slope of −0.345 meV/K, but those totals count as no value.", "The phonons were calculated in one supercell, of 54 atoms and with one wave vector for its electrons, and interpolated to a mesh of 10×10×6, with a correction for longer polar waves. Halving that mesh moves the shifts at 0 and 300 K by 22 and 12 meV, and the slope by 0.04 meV/K. The sum's broadening, of 20 meV, makes the polar phonons' part of the slope a tenth or two too steep. Hg and Tl move so far that anharmonicity, which is left out, probably matters at 300 K. Spin–orbit coupling is left out, which with Te, Hg and Tl can change an edge and its shift."]}, "run_times": {"this_calculation": ["Our DFT code, r²SCAN single point (18 atoms, 50 k-points): 28 s on 4 vCPUs (Intel Xeon).", "Our DFT code, r²SCAN DFPT permittivity and Born charges with their ground state (18 atoms, 50 k-points, 196-point k-mesh for the density and further k-points of its own for the field's response): 13 min on 16 vCPUs (Intel Xeon).", "The learned potential PET-OMAD, relaxation, and quasi-harmonic phonons in supercells (18-atom unit cell): 59 s on 16 vCPUs (Intel Xeon).", "Our DFT code, r²SCAN+rVV10 single point, 7 runs (18 atoms, 60 k-points): 8 to 28 s each on 16 vCPUs, summing to 1.7 min.", "Our DFT code, r²SCAN+rVV10 single point with band energies, 13 runs (18 atoms): from 9 s (50 k-points, bands at 15 k-points) to 29 s (50 k-points, bands at 17 k-points) on 16 vCPUs, summing to 3.2 min.", "The learned potential PET-MAD, relaxation, and quasi-harmonic phonons in supercells (18-atom unit cell): 69 s on 16 vCPUs (Intel Xeon)."]}}